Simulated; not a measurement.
{"formula": "Tl4Sc3NpTe8", "space_group": "R-3m", "property": "refractive index and optical absorption", "method": {"name": "r²SCAN+rVV10 by independent particles, moved to HSE06's gap, without excitons, local fields, phonons or spin–orbit coupling", "program": "dft", "known_error": "In our test on PbTe, whose gap spin–orbit coupling nearly closes, this method falsely made it a solar cell of 28% efficiency."}, "notes": ["In a magnet one shift for all transitions is crude, and those within an ion's own shell, which colour many such crystals, are missing. With Tl and Np, spin–orbit coupling could lower the edge by anything from almost nothing to about 1.2 eV, and no value from this spectrum is corrected for that. If p, d or f levels of Tl, Np and Te form a band edge, spin–orbit coupling mixes them, which can brighten a weak or forbidden transition, though not one that parity forbids, and can shrink the spread between polarisations. r²SCAN+rVV10 misplaces the f levels of Np, so the transitions from or to them are unreliable.", "Spin–orbit coupling, which is left out, splits a partly filled f shell, and may change the gap and this spectrum markedly.", "The onsets share the error of HSE06's gap. We have no test on such magnets, and in our tests on four magnetic dioxides of actinides HSE06 missed the measured gap by 0.3 eV on average.", "The remaining notes are on the crystal's structure and ground state.", "A partly filled 5f shell has several states in r²SCAN, and a calculation can end in one that is up to 0.1 eV per atom above the lowest, with another gap and another ranking of the magnetic orders.", "The ground state's moments on neptunium are the spins alone, without the orbital moments that spin–orbit coupling brings. The real moments on neptunium, and their order, may be quite different, or they may vanish.", "The ground state's band edges weren't searched for again with spin–orbit coupling, so its gap with that may be too wide. The ground state's two gaps alone don't show whether spin–orbit coupling has inverted the bands.", "With spin–orbit coupling a gap in r²SCAN+rVV10 is usually too narrow, unless the bands are inverted, so it needn't be nearer the real one than the gap without.", "r²SCAN+rVV10 can choose the wrong magnetic order, or give one to a crystal that really has none."], "caution": "Some of these results are doubtful; see the notes after them.", "structure": {"cell": {"a": 8.615, "c": 24.106}, "sites": [["Tl", "3a", 0, 0, 0], ["Tl", "9e", 0.5, 0, 0], ["Sc", "9d", 0.5, 0, 0.5], ["Np", "3b", 0, 0, 0.5], ["Te", "6c", 0, 0, 0.2343], ["Te", "18h", 0.1589, 0.8411, 0.0966]], "relaxed_in": "r²SCAN+rVV10", "starting_structure": "a calculated one from the Alexandria database"}, "values": {"refractive_index_at_long_wavelengths": 3.3, "electronic_permittivity": 10.9, "refractive_index_at_589_nm": 3.65, "refractive_index_at_589_nm_by_polarisation": {"across c": 3.46, "along c": 4.02}, "birefringence_at_long_wavelengths": 0.027, "birefringence_at_589_nm": 0.712, "abbe_number": null, "onset_of_direct_absorption_at_1_per_μm_eV": 1.23, "onset_above_band_gap_eV": 0.58, "onset_of_direct_absorption_at_10_per_μm_eV": 1.74, "direct_absorption_at_589_nm_per_μm": 12, "efficiency_of_an_ideal_solar_cell_0.5_μm_thick_by_direct_absorption_percent": 13.5}, "ground_state": {"method": "r²SCAN+rVV10", "program": "dft", "energy_above_hull_meV_per_atom": 13, "magnetic_order": "antiferromagnetic", "kind_of_order_is_decided_in_this_method": false}, "notes_on_the_results": {"notes": ["Spin–orbit coupling takes much of r²SCAN+rVV10's gap, so this spectrum, which lacks it, may be far from the real one.", "Every transition is moved up by 0.21 eV, which makes the least direct gap 0.66 eV, as in HSE06. That is also its band gap. The calculated cell, of 32 atoms, is nearly 8 copies of a smaller one, whose bands it folds together, so the least direct gap here may be an indirect gap of that smaller cell.", "The transition across r²SCAN+rVV10's least direct gap is forbidden or nearly so: its Kane energy 2|p|²/m is under 0.01 eV. The first transition at that point whose mean Kane energy is 1 eV or more lies 0.90 eV higher.", "Direct absorption that is under 1 per μm, but can still matter in a thick piece, begins at the least direct gap of 0.66 eV.", "Some polarisation reaches 1 per μm at 1.13 eV, and at 1.50 eV all of them do, a spread of 0.37 eV. By axis, it is first reached at 1.18 eV across c and 1.47 eV along c.", "Up to 8 eV, the mean ε₂, smoothed by 0.1 eV, has peaks of 5.3 at 1.9 eV and 17 at 3.8 eV.", "Light of 589 nm lies above the direct gap, so the index there is the real part of a complex one, which we haven't tested and which can change fast with the wavelength. The mean index rises by 0.3813 from 656 to 486 nm, for an Abbe number of 7.0, which doesn't count, since the crystal absorbs at or near those wavelengths.", "Sunlight (AM1.5G) offers 61.1 mA/cm² above the band gap of 0.66 eV, of which a film 500 nm thick on a mirror, with no reflection at its front, absorbs 39.3. With only the radiative loss of a perfect absorber with that gap, a film's efficiency would be 13.5%.", "The order of its spins splits polarisations that the given structure makes alike, so the spread of the onsets is unsure, and the birefringence may owe something to that order.", "The remaining notes are on the crystal's structure and ground state.", "The magnetic order is undecided, since the lowest states are too close to rank with confidence.", "In r²SCAN+rVV10, a gap as narrow as this crystal's is often half the real one, or less."]}, "run_times": {"this_property": ["HSE06 single point with band energies, with its SCF unconverged, 2 runs (32 atoms, 4 k-points, bands at 4 k-points, spin-polarised): 5.7 to 9.2 min each on 32 vCPUs (Intel Xeon).", "PBEsol+U single point, 2 runs (32 atoms, 4 k-points, spin-polarised): 23 to 82 s each on 4 vCPUs (AMD EPYC).", "PBEsol+U search for the lowest filling of the orbitals (32 atoms, 4 k-points, spin-polarised, light settings): 8.5 min on 4 vCPUs (AMD EPYC).", "HSE06 single point with band energies (32 atoms, 4 k-points, bands at 4 k-points, spin-polarised): 12 min on 32 vCPUs (AMD EPYC).", "r²SCAN+rVV10 single point with independent-particle optics, with its SCF unconverged, 3 runs (32 atoms, 54 k-points, spin-polarised): from 6.0 min (1 k-point for the optics, 96 empty bands) to 12 min (232 empty bands) on 16 vCPUs (AMD EPYC), summing to 26 min.", "r²SCAN+rVV10 single point with independent-particle optics, 2 runs (32 atoms, 54 k-points, spin-polarised): 14 min (1 k-point for the optics, 96 empty bands) and 2.0 h (232 empty bands, k·p interpolation between the k-points) on 32 vCPUs.", "Together these used 95 vCPU-hours."]}}